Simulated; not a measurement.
{"fragment": "N2O", "formula": "N2O", "covered_by": "CH2CHCH2*, 3 in the cell, or 3.0 a nm²", "face": "Rh(111)", "about": "Part of a network of reactions for the thermal atomic layer deposition of Rh on itself. The slab was cut from the crystal at rev-vdW-DF2's lattice (a = 3.811 Å), and is 6.6 Å thick, with its lowest 50% of atoms held. In rev-vdW-DF2's tests of this slab with Cl, CO and an adatom, a finer k-mesh than the energies' moved an energy of adsorption by up to 0.01 eV (0.6%), a wider cell (where the site was the same) by 0.04 eV (2.1%), and more held layers by 0.06 eV (3.0%), where the percentages are of those energies' mean size. The clean slab has no moment in rev-vdW-DF2, but r²SCAN+rVV10 has a magnetic state that is 3 meV an atom lower, which isn't used.", "method": "Plane-wave PAW DFT in our DFT code. rev-vdW-DF2 made the structures and vibrations, from starts that learned potentials proposed, and r²SCAN+rVV10, optB88-vdW and RPBE are single points on those structures. optB88-vdW is close kin to rev-vdW-DF2, so their agreement shows little. RPBE has no dispersion, so it binds large fragments too weakly, to the slab and to each other. A star marks what is adsorbed. Energies are electronic, with no zero-point energy unless they say so. PET-MAD ran with D3 dispersion. The slab is Rh64, with its lowest 32 atoms held, in a cell of 1.01 nm² by 22.5 Å, with a dipole correction. Its k-mesh is 2×2 shifted for structures and 3×3 shifted for energies, which are extrapolated from a Gaussian smearing of 0.2 eV. Each energy had a search for lower electronic states. rev-vdW-DF2's also tested for a magnet, and the other methods have spin only where it found one. In a bond or a structure the slab's atoms are marked (s) and the layer's (l), and z is from the slab's highest atom under the layer alone. Atoms count as bonded within 1.22 times the sum of their covalent radii plus 0.1 Å, and hollows of different stacking aren't told apart. Wavenumbers are with the slab held still, so by the reduced mass the stretch of a bond to one of its atoms is too low, by up to about half where that atom is much the lighter. The layer is held still too, so the stretch of a heavy atom's bond to one of its light atoms can be several times too low. The layer's copies are spectators, and whatever the equation names is added to them. Every structure has that same count, which stay whole on the slab but are arranged anew, and its energy is taken against the layer alone, as its own search arranged it, which needn't be the lowest way. What is added can squeeze the spectators into the rest of a small cell, which can cost more than on a wide face at this coverage. Only a metal atom that is added, bare or in a complex, may bond to spectators, and not if one of its ligands is their like. Any other bond to one counts as another species, and so as another step. Whether such a layer would form, or last at a process's temperature, isn't tested here.", "the_layer_alone_in_rev-vdW-DF2": {"copies_by_their_bonds": {"C to 1 Rh (×3)": 3}}, "known_errors": ["Against 9 binding energies of H, O and small molecules on Ru, Rh and Ir, derived from measurements, the mean absolute error was 0.33 eV (29% of the mean size) in rev-vdW-DF2, 0.49 (43%) in r²SCAN+rVV10, 0.33 (29%) in optB88-vdW and 0.29 (25%) in RPBE. In rev-vdW-DF2, all of them were too strong. RPBE's error is mostly that of NH₃ and two alkanes, which it binds too weakly or not at all. In rev-vdW-DF2, 7 differences between them of over 0.2 eV (0.61 on average) were 25% off, and 100% had the right sign. So rev-vdW-DF2 missed our pass mark (0.2 eV and 25%, with differences under 50% off and 85% right in sign). Trends between faces are barely tested. No measured case had a halogen, a precursor or a large ligand, or was on Mo or a compound.", "That check is of clean faces. Among spectators only two values were checked, water's binding among O on Ru and CO's barrier to burning among O on Rh (with 0.44 of a layer, against the measured 0.5), and the mean absolute error was 0.18 eV (20% of the mean size) in rev-vdW-DF2, 0.33 (37%) in r²SCAN+rVV10, 0.18 (21%) in optB88-vdW and 0.27 (30%) in RPBE. These are too few for a pass.", "A lower arrangement may exist. A fragment that is no step's reactant has seldom had such a start.", "Of 161 random states and tops on covered faces, a search twice as long from another seed found one lower by over 0.1 eV for 29 (18%), by 1.12 eV at most, and only a higher one for 25. It found one for 1 of the 2 that had none.", "In 14 random cases with no spin in the narrower cells, VASP's r²SCAN+rVV10 gave the saddles' heights over their two ends within 0.008 eV of this program's on average (1.0% of their mean size), and 0.04 eV at worst."], "search": "The learned potential PET-MAD relaxed 56 starts, and then 32 changes to the lowest. The starts brought the free molecule down onto the layer or into a hole in it, or took its poses from the clean face, so a lower form may lie behind a barrier. Some were set aside, as it broke up (1 start). Another learned potential relaxed the lowest again. DFT relaxed 6 of the proposed structures.", "reaction": "N2O(g) → N2O*", "its_energy_eV": {"covered": {"rev-vdW-DF2": -0.74, "r²SCAN+rVV10": -0.94, "optB88-vdW": -0.8, "RPBE": 0.44, "range": "1.38 eV, 189% of their mean size (0.20 eV without RPBE)", "signs": "differ, but only by RPBE's"}, "clean": {"rev-vdW-DF2": -0.6, "r²SCAN+rVV10": -0.79, "optB88-vdW": -0.57, "RPBE": 0.22}}, "rise_from_the_clean_face_eV": {"rev-vdW-DF2": -0.14, "r²SCAN+rVV10": -0.15, "optB88-vdW": -0.23, "RPBE": 0.21, "range": "0.44 eV, 241% of their mean size (0.09 eV without RPBE)", "signs": "differ, but only by RPBE's"}, "entrance": "PET-MAD pressed the molecule through the layer onto the slab and lifted it off in several ways, and DFT relaxed only the highest point of the lowest one or two, with the height of its centre held and springs that keep its bonds from stretching far, which can raise it. A point whose layer then moved by over 0.8 Å is passed over, so the easiest way in may be lower. It lay 2.0 Å from the slab, and at -0.23 eV against the free molecule in rev-vdW-DF2. So no clear barrier over the gas was seen, but the potential may hide one further in. The layer moved by up to 0.5 Å in that relaxation, so a point further in may lie higher.", "in_rev-vdW-DF2": {"bonded": "N to 1 Rh; O to 1 Rh", "bonded_on_the_clean_face": "N to 2 Rh; N to 1 Rh", "bonds_to_the_slab_Å": {"N1–Rh(s)": [1.99], "O3–Rh(s)": [2.06]}, "own_bonds_Å": {"N1–N2": 1.21, "N2–O3": 1.36}, "bader_charge_e": -0.78, "bader_charges_e": {"N1": -0.32, "N2": 0.11, "O3": -0.57}, "work_function_eV": {"the_layer_alone": 4.13, "with_it": 4.65}, "wavenumbers_cm-1": "102 132 157 322 377 392 624 732 1516", "to_the_nearest_spectators_Å": ["N1–H(l) 2.37", "O3–H(l) 2.41", "N1–H(l) 2.67"], "structure_Å": "N1 0.00 0.00 1.87; N2 -1.05 0.10 2.48; O3 -2.26 0.18 1.87; Rh(s) 0.35 -0.11 -0.08; Rh(s) -2.34 -0.10 -0.16; H(l) 2.31 -0.06 2.38; H(l) -4.06 -1.32 2.42; H(l) 1.66 -2.02 2.45"}, "run_times": ["a search for a fragment's layers with the learned potential PET-MAD (136 atoms): 3,012 s on 16 vCPUs (AMD EPYC).", "anneals by molecular dynamics, and relaxations with a learned potential, and not DFT (88 atoms): 107 s on one shared H100.", "relaxations with a learned potential, and not DFT, 2 runs (88 to 91 atoms): 1 to 3 s each on one shared H100.", "rev-vdW-DF2 relaxation of a slab in our DFT code, 11 runs (88 to 91 atoms): 77 to 715 s each on 16 vCPUs (AMD EPYC, Intel Xeon).", "rev-vdW-DF2 single point on a slab in our DFT code, with a search for lower electronic states, 7 runs (88 to 91 atoms): 24 to 546 s each on 16 vCPUs (AMD EPYC, Intel Xeon).", "a search for a fragment's poses with the learned potential PET-MAD (67 atoms): 658 s on 16 vCPUs (AMD EPYC).", "a search for a fragment's poses among spectators with the learned potential PET-MAD (91 atoms): 791 s on 16 vCPUs (AMD EPYC).", "r²SCAN+rVV10 single point on a slab in our DFT code, with a search for lower electronic states, 4 runs (88 to 91 atoms): 127 to 401 s each on 16 vCPUs (AMD EPYC, Intel Xeon).", "optB88-vdW single point on a slab in our DFT code, with a search for lower electronic states, 4 runs (88 to 91 atoms): 55 to 182 s each on 16 vCPUs (AMD EPYC, Intel Xeon).", "RPBE single point on a slab in our DFT code, with a search for lower electronic states, 4 runs (88 to 91 atoms): 41 to 52 s each on 16 vCPUs (AMD EPYC).", "rev-vdW-DF2 force constants of an adsorbate by finite differences in our DFT code (91 atoms): 788 s on 16 vCPUs (Intel Xeon).", "rev-vdW-DF2 relaxation with a molecule's height held in our DFT code, with the learned potential PET-MAD choosing the steps, 2 runs (91 atoms): 91 to 172 s each on 16 vCPUs (AMD EPYC)."]}